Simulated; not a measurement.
{"formula": "Y(NO3)3", "space_group": "P2_1/c", "property": "refractive index and optical absorption", "method": {"name": "r²SCAN+rVV10 by independent particles, moved to HSE06's gap, without excitons, local fields, phonons or spin–orbit coupling", "program": "dft", "known_error": "In our tests on 54 crystals with direct gaps over 1.2 eV, it missed the refractive index measured below the gap by 3% on average, while Abbe numbers were about a quarter too high, and absorption near the edge was often only half the measured."}, "notes": ["Local fields would lower the index and the absorption most for light polarised perpendicular to its layers. In our tests on four layered semiconductors, that index less the one within the layers was 0.2 to 0.6 too high, so a large birefringence may be half the real one, and a small one many times too small or of the wrong sign.", "The nitrate ion also absorbs light near 4.1 eV, by an excitation within the ion, which a band gap leaves out (in water at 303 nm: Holliman et al., 2017, Sci. Rep. 7, 11105).", "The remaining notes are on the crystal's structure and ground state.", "The gap in r²SCAN+rVV10 is typically 20 to 30% too narrow, by our tests."], "structure": {"cell": {"a": 10.876, "b": 6.098, "c": 9.567, "beta": 93.06}, "sites": [["Y", "4e", 0.2375, 0.178, 0.2105], ["N", "4e", 0.0075, 0.1123, 0.6715], ["N", "4e", 0.2894, 0.7288, 0.195], ["N", "4e", 0.3847, 0.2149, 0.9691], ["O", "4e", 0.0474, 0.2375, 0.5804], ["O", "4e", 0.0779, 0.07, 0.777], ["O", "4e", 0.0975, 0.5349, 0.8425], ["O", "4e", 0.2219, 0.6795, 0.6015], ["O", "4e", 0.2658, 0.2307, 0.9556], ["O", "4e", 0.3147, 0.5309, 0.1876], ["O", "4e", 0.3323, 0.6575, 0.7947], ["O", "4e", 0.4285, 0.1543, 0.085], ["O", "4e", 0.4445, 0.2385, 0.3687]], "relaxed_in": "r²SCAN+rVV10", "starting_structure": "a calculated one from the Materials Project"}, "values": {"refractive_index_at_long_wavelengths": 1.69, "electronic_permittivity": 2.87, "refractive_index_at_589_nm": 1.72, "refractive_index_at_589_nm_by_polarisation": {"along b": 1.67, "at 36° from a": 1.69, "at 39° from c": 1.8}, "birefringence_at_long_wavelengths": 0.125, "birefringence_at_589_nm": 0.133, "abbe_number": 38, "onset_of_direct_absorption_at_1_per_μm_eV": 5.55, "onset_above_band_gap_eV": 0.18, "onset_of_direct_absorption_at_10_per_μm_eV": 5.96, "direct_absorption_at_589_nm_per_μm": 0, "efficiency_of_an_ideal_solar_cell_0.5_μm_thick_by_direct_absorption_percent": 0.0}, "ground_state": {"method": "r²SCAN+rVV10", "program": "dft", "energy_above_hull_meV_per_atom": 0, "magnetic_order": "none"}, "notes_on_the_results": {"notes": ["Every transition is moved up by 1.46 eV, which makes the least direct gap 5.36 eV, as in HSE06. That is also its band gap.", "The transition across r²SCAN+rVV10's least direct gap, at Γ, is forbidden or nearly so: its Kane energy 2|p|²/m is under 0.01 eV. The first transition at that point whose mean Kane energy is 1 eV or more lies 1.07 eV higher.", "Some polarisation reaches 1 per μm at 5.47 eV, and at 5.64 eV all of them do, a spread of 0.17 eV. The first polarisation lies along c and the last at 29° from a, 55° apart.", "Up to 12 eV, the mean ε₂, smoothed, has peaks of 7.2 at 7.0 eV and 1.9 at 9.2 eV.", "The onsets share the error of HSE06's gap. In our tests on crystals other than halides to which it gave 4 to 6 eV, HSE06 missed 14 measured band gaps by 0.4 eV on average, nearly always too narrow, and 28 edges of absorption by as much, either way."]}, "run_times": {"this_property": ["HSE06 single point with band energies (52 atoms, 12 k-points, bands at 6 k-points): 57 s on 16 vCPUs (AMD EPYC).", "r²SCAN+rVV10 single point with independent-particle optics, 2 runs (52 atoms, 32 k-points): 31 s (1 k-point for the optics, 105 empty bands) and 10 min (162 empty bands) on 16 vCPUs (AMD EPYC).", "Together these used 3.1 vCPU-hours."]}}